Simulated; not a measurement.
{"formula": "Sc5CBi2Sb", "space_group": "P4/mmm", "property": "magnetic ground state among collinear orders", "method": {"name": "r²SCAN", "program": "dft", "known_error": "On metals with no moment on V to Ni or in an f shell in our tests, it told rightly whether a magnet has a net moment or is an antiferromagnet in 4 of 7, gave moments to 7 of 18 that have no magnetic order, and made weak magnets' moments several times too large. Its competing phases and elements may have used any of our builds. Put on one zero, their energies agreed within 0.13 meV per atom in nine of ten, but about one magnetic run in fifty ended in another state."}, "notes": ["The moments are spins alone, and a site's is that within a sphere whose radius is about 0.4 of its atom's shortest bond.", "A label such as Sc1 counts that element's sites, in the structure's order.", "The values with spin–orbit coupling rest on a further run, with no atom moved and the spins started along c. All the others leave it out.", "The polarisation is averaged over about 0.1 eV."], "caution": "Some of these results are doubtful; see the notes after them.", "structure": {"cell": {"a": 4.42, "c": 10.502}, "sites": [["Sc", "1a", 0, 0, 0], ["Sc", "2e", 0, 0.5, 0.5], ["Sc", "2h", 0.5, 0.5, 0.2776], ["C", "1d", 0.5, 0.5, 0.5], ["Bi", "2g", 0, 0, 0.2875], ["Sb", "1c", 0.5, 0.5, 0]], "relaxed_in": "r²SCAN", "starting_structure": "a calculated one from the Alexandria database"}, "values": {"magnetic_order": "ferromagnetic", "kind_of_order_is_decided_in_this_method": false, "net_moment_μB_per_formula_unit": 1.28, "magnetisation_T": 0.073, "site_moments_μB": {"Sc1": 0.15, "Sc2": 0.13, "Sc3": 0.15, "C": -0.05}, "spin_polarisation_at_fermi_level_percent": 20, "with_spin_orbit": {"sizes_of_spin_moments_μB": {"Sc": 0.16}, "net_spin_moment_μB_per_formula_unit": 1.49}, "without_it_on_the_same_k_points": {"sizes_of_spin_moments_μB": {"Sc": 0.16}, "net_spin_moment_μB_per_formula_unit": 1.47}, "list_of_orders": [{"order": "parallel spins", "energy_meV_per_magnetic_atom": 0}, {"order": "no moments", "energy_meV_per_magnetic_atom": 4.0}]}, "ground_state": {"method": "r²SCAN", "program": "dft", "energy_above_hull_meV_per_atom": 26}, "notes_on_the_results": {"notes": ["By their coarse meshes of k-points, the list's energies can be several meV off.", "The magnetic order is undecided, since the lowest states are too close to rank with confidence. One of them has no moments, and the values are for another. DFT often gives a metal weak moments that the real one lacks, so this one's may not be real.", "No state is clearly lower than this one, of those found from 13 collinear starts. The list's distances and energies, per Sc, are from rougher runs with fewer k-points, on the structure relaxed from parallel spins. With the full k-points, and relaxed only where that promised a gain, the best other state lies 2.9 meV per Sc higher. One rougher run, whose opposed spins are slight within the atomic spheres, ended 3.5 meV per Sc above parallel spins, and isn't counted among the other states."]}}